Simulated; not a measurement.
{"what": "The passage of one O atom through graphene with a divacancy whose 4 rim atoms are replaced by N and O in turn.", "series": ["Non-metal atoms through graphene with a divacancy whose 4 rim atoms are replaced by N and O in turn (the atom changes)", "O atoms through openings in graphene (the opening changes)"], "method": "Plane-wave PAW DFT in VASP 6.6.1, with Gaussian smearing of 0.05 eV, and a correction of the energy for the cell's dipole. Structures, and every value that names no other method, are from r²SCAN+rVV10 on a shifted 2×2 k-mesh, at its own lattice constant. Structures, paths and vibrations are on quicker settings (450 eV, coarser grids and softer datasets), and the values under energies are single points at 500 eV. At each minimum and top the next lower total moment was tried too. So was the next higher, if the free guest and the empty sheet have that much, if moments were opposed, or if the gap for turning a spin was under 1.2 eV. Where a low-lying state had two or more unpaired electrons on separate atoms, one start with those opposed was tried as well. The values of HSE06+D3(BJ), rev-vdW-DF2, RPBE+D3(0) are single points at those structures, from r²SCAN+rVV10's lowest spin state and any of another total within 0.4 eV, and not their own minima or saddles. D3 is added by the library dftd3, with no three-body term. Each value under energies includes the change that r²SCAN+rVV10 gave on a shifted 4×4 k-mesh. The periodic cell is neutral, with one guest, and the sheet free-standing, with no substrate or field. Spin is collinear, with no spin–orbit coupling. Energies are static, with no zero-point or thermal terms, except where they say so.", "search": "The learned potential PET-MAD-S 1.6 proposed the structures: it dropped the atom on up to ten spots of each face (or of one, where they're alike) and put it at 16 random places in the sheet, all within 2.5 Å of the defect's middle, and relaxed 3 ways through, of which 1 had its minima relaxed in DFT. The minima and tops given here were then relaxed in r²SCAN+rVV10, with every atom free and the cell fixed, by our own optimiser. A hop's images were roughly relaxed across it, each with a spring to its proposed place, and its saddle was then converged with no spring. A saddle's order was tested only in the guest's own vibrations. The atom was also dropped into the widest channel in r²SCAN+rVV10 itself, and straight over the potential's best landing if that lay within the sheet and no other drop had reached it. The potential disfavours an unbonded atom, so DFT also tried it in the widest straight channel, which promised no lower way. The path is the lowest over all those hops, which may be joined through copies by symmetry. Hops that looked far lower than the highest weren't climbed. No path was tried on which the atom stays behind in place of one of the sheet's, or carries one away, so a lower route may exist.", "lab_check": "This kind missed its only measured barrier: r²SCAN+rVV10 gives 4.2 eV for H through flat graphene, four times the 1.0 eV that one lab infers for it (Sun et al., arXiv:1912.09220), perhaps of another process. H's binding to graphene is within 3% of a value inferred from its lifetime on graphite, and Si's bond in graphene's vacancy within 4% of its imaged length. Six of seven observed sites or moments are right. The exception is H on h-BN, which is seen on B in a thin film, and here rests unbonded. Nothing is checked for the chalcogenides, or for a barrier at a defect.", "known_errors": "The search can miss a lower path or minimum. Two random cases that were searched again, harder and from another seed, gave the same within 1 meV, which is too few to say how often. The cell's size is still untested for atoms. The other functionals are at the main one's lattice constant, so part of their spread is strain. In graphene and h-BN, RPBE gains about 0.8 eV for each Å by which the sheet's bonds lengthen in all, which can be most of a low barrier, and rev-vdW-DF2 a third of that. ", "definitions": "A minimum counts if the guest has pulled none of the sheet's atoms from its place and lies within 3.3 Å of the defect's axis, or else only where no other was found. A landing is the lowest such one that an atom dropped from that side relaxed into, which can lie within the sheet, or any lower one on the paths at over 0.5 Å from the middle on that side, if the way from there has the same top. A barrier is the path's top over that landing, so it leaves out the energy to get away again afterwards. The binding energy is the free atom's and the empty sheet's, less that of the deepest minimum that counts, which needn't lie on the path. A height is over the sheet's middle plane, as that lies about the atom. ", "empty_sheet": {"cell": "C66O2N2", "lattice_constant_A": 2.456, "faces_are_alike": true, "widest_straight_channel_radius_to_the_nuclei_A": 1.88, "buckling_A": 0.01, "cell_moment_muB": 0, "about": "It was relaxed from the lowest form that an earlier search, in our DFT code, had found from starts near the plain cut. One whose atoms have hopped to other sites could be lower.", "largest_move_as_the_opening_relaxed_A": 0.11}, "free_atom_moment_muB": {"r²SCAN+rVV10": 2.0, "HSE06+D3(BJ)": 2.0, "rev-vdW-DF2": 2.0, "RPBE+D3(0)": 2.0}, "outcome": "The guest is one of the sheet's own elements, so it can fill an empty site, or change places with one of the sheet's atoms. Only its own passage was searched, and such an exchange may be far easier, so no rate is given. On this very path the guest pushes a like atom out of the lower face, and the highest point that was calculated before that lies only 0.0 eV over the landing, in r²SCAN+rVV10 on the quicker settings. So the element probably gets through far more easily than the barrier suggests, which is only that for the same atom to come out.", "energies": {"barrier_from_above_eV": {"r²SCAN+rVV10": 2.09, "HSE06+D3(BJ)": 1.91, "rev-vdW-DF2": 2.1, "RPBE+D3(0)": 2.44}, "binding_energy_eV": {"r²SCAN+rVV10": 2.88, "HSE06+D3(BJ)": 2.54, "rev-vdW-DF2": 3.25, "RPBE+D3(0)": 3.14}, "top_over_the_free_atom_eV": {"r²SCAN+rVV10": -0.8, "HSE06+D3(BJ)": -0.63, "rev-vdW-DF2": -1.15, "RPBE+D3(0)": -0.7}, "deepest_minimum_over_half_a_molecule_of_O₂_eV": {"r²SCAN+rVV10": -0.08, "HSE06+D3(BJ)": 0.13, "rev-vdW-DF2": -0.19, "RPBE+D3(0)": -0.26}, "top_over_half_a_molecule_of_O₂_eV": {"r²SCAN+rVV10": 2.01, "HSE06+D3(BJ)": 2.05, "rev-vdW-DF2": 1.91, "RPBE+D3(0)": 2.18}, "deepest_minimum_over_an_adatom_on_the_perfect_sheet_eV": {"r²SCAN+rVV10": -1.09, "HSE06+D3(BJ)": -0.94, "rev-vdW-DF2": -1.07, "RPBE+D3(0)": -1.32}, "top_over_an_adatom_on_the_perfect_sheet_eV": {"r²SCAN+rVV10": 1.0, "HSE06+D3(BJ)": 0.97, "rev-vdW-DF2": 1.03, "RPBE+D3(0)": 1.12}}, "the_guest's_vibrations_per_cm": {"about": "Harmonic, and negative where imaginary. The sheet is held still, so the top's lowest, which is taken as the one along the path, can be real. Those under about 100, or 200 for H, are within the noise.", "at_the_landing_from_above": [226, 406, 1048], "at_the_top": [66, 681, 1138]}, "what_zero_point_energy_would_add_to_the_barrier_eV": 0.01, "landing_from_above": {"nearest_neighbours_A": {"C": [1.24]}, "moment_in_the_guest's_paw_sphere_muB": 0.0, "guest_bader_charge_e": -1.12, "largest_move_of_a_sheet_atom_A": 1.69, "sheet_bonds_opened": ["C–O from 1.37 to 2.80 Å"], "cell_moment_muB": 0}, "top_of_the_path": {"height_A": 0.02, "nearest_neighbours_A": {"C": [1.29, 1.35]}, "moment_in_the_guest's_paw_sphere_muB": 0.0, "guest_bader_charge_e": -1.2, "largest_move_of_a_sheet_atom_A": 1.36, "sheet_bonds_opened": ["C–C from 1.44 to 2.38 Å"], "cell_moment_muB": 0, "energy_of_deforming_the_sheet_alone_eV": 5.86}, "held_in_the_widest_channel": {"about": "In r²SCAN+rVV10 on the quicker settings, with the atom held at the height at which that is narrowest, and all else roughly relaxed on a spring. It needn't be a minimum or a saddle.", "over_the_free_atom_eV": -0.19}, "path": {"about": "From above to below, in r²SCAN+rVV10 on the quicker settings and the coarser mesh. Energies count from the landing from above, and the images' include the smearing's entropy. Images are only roughly relaxed, on springs, and can lie a few per cent over a saddle. Of two humps in a hop that mirror each other only one was climbed.", "steps": [{"minimum_eV": 0.0, "height_A": 1.37, "nearest_neighbours_A": {"C": [1.24]}}, {"hop": "climbed", "top_eV": 1.34, "images_height_A": [1.37, 1.02, 1.45, 1.39, 1.67], "images_eV": [0.0, 0.25, 1.34, 0.11, 0.0], "images_cell_moment_muB": [0.0, 0.0, 0.0, 0.0, 0.0]}, {"minimum_eV": 0.0, "height_A": 1.67, "nearest_neighbours_A": {"C": [1.22]}}, {"hop": "climbed", "top_eV": 2.01, "images_height_A": [1.67, 1.76, 1.68, 1.61, 1.46, 1.14, 1.0, 0.78, 0.34, 0.02, -0.75, -1.02, -1.18], "images_eV": [0.0, 0.06, 0.1, 0.35, 0.23, 0.15, 0.76, 1.44, 1.92, 2.01, 1.36, 0.5, 0.09], "images_cell_moment_muB": [0.0, 0.0, 0.0, 0.0, 0.0, 0.0, 0.0, 0.0, 0.0, 0.0, 0.0, 0.0, 0.0], "its_dips_relaxed": [{"minimum_eV": 0.09, "height_A": 1.18, "nearest_neighbours_A": {"C": [1.34, 1.41]}}]}, {"minimum_eV": 0.09, "height_A": -1.18, "nearest_neighbours_A": {"C": [1.34, 1.41]}}, {"hop": "climbed", "top_eV": 0.44, "images_height_A": [-1.18, -1.32, -1.61, -1.67, -1.77, -1.67], "images_eV": [0.09, 0.44, 0.25, 0.07, 0.05, 0.0], "images_cell_moment_muB": [0.0, 0.0, 0.0, 0.0, 0.0, 0.0]}, {"minimum_eV": 0.0, "height_A": -1.67, "nearest_neighbours_A": {"C": [1.22]}}, {"hop": "a copy of another by symmetry", "top_eV": 1.34, "images_height_A": [-1.67, -1.39, -1.45, -1.02, -1.37], "images_eV": [0.0, 0.11, 1.34, 0.25, 0.0], "images_cell_moment_muB": [0.0, 0.0, 0.0, 0.0, 0.0]}, {"minimum_eV": 0.0, "height_A": -1.37, "nearest_neighbours_A": {"C": [1.24]}}], "crosses_this_far_from_the_axis_A": 1.8}, "structures": {"about": "Cartesian positions in Å, from r²SCAN+rVV10, of the guest and then of 24 of the sheet's atoms about its way.", "cell": [[14.737, 0.0, 0.0], [-7.368, 12.762, 0.0], [0.0, 0.0, 14.0]], "empty": ["C -1.79 2.49 0.00", "O -0.58 1.84 0.00", "C 1.82 -3.90 0.00", "O 0.58 -1.84 0.00", "C 1.79 -2.49 0.00", "N 1.84 0.40 0.00", "C 2.99 -0.27 0.00", "C 0.62 2.51 0.00", "C 1.85 1.75 0.00", "C 0.63 3.90 0.00", "C 2.98 -1.73 0.00", "C 3.07 2.50 0.00", "C -4.28 -0.38 0.00", "C -3.08 -3.91 0.00", "C -1.85 -4.62 0.00", "C -4.30 -1.79 0.00", "C -3.07 -2.50 0.00", "C -2.99 0.27 0.00", "N -1.84 -0.40 0.00", "C -2.98 1.73 0.00", "C -0.63 -3.90 0.00", "C 0.61 -4.62 0.00", "C -1.85 -1.75 0.00", "C -0.62 -2.51 0.00"], "landing_from_above": ["O 0.81 -1.97 1.06", "C -1.78 2.49 0.00", "O -0.57 1.85 0.07", "C 1.84 -3.89 0.13", "O 0.08 -2.07 -1.60", "C 1.82 -2.48 0.56", "N 1.86 0.38 0.22", "C 3.03 -0.29 0.26", "C 0.62 2.49 0.09", "C 1.86 1.72 0.15", "C 0.64 3.90 0.07", "C 3.05 -1.73 0.34", "C 3.08 2.49 0.12", "C -4.29 -0.37 -0.07", "C -3.07 -3.90 -0.13", "C -1.83 -4.61 -0.15", "C -4.31 -1.78 -0.07", "C -3.10 -2.48 -0.16", "C -3.02 0.29 -0.16", "N -1.88 -0.41 -0.37", "C -2.98 1.73 -0.06", "C -0.61 -3.91 -0.26", "C 0.62 -4.59 -0.07", "C -1.92 -1.73 -0.37", "C -0.69 -2.50 -0.75"], "top_of_the_path": ["O -0.81 -1.60 -0.17", "C -1.83 2.49 0.38", "O -0.62 1.82 0.29", "C 1.94 -4.01 -0.57", "O 0.86 -2.11 -1.30", "C 2.00 -2.62 -0.76", "N 1.82 0.35 -0.19", "C 2.99 -0.31 -0.27", "C 0.59 2.48 0.12", "C 1.81 1.71 -0.04", "C 0.62 3.88 0.13", "C 3.05 -1.78 -0.43", "C 3.03 2.48 -0.06", "C -4.40 -0.32 0.48", "C -3.03 -3.85 -0.02", "C -1.81 -4.57 -0.24", "C -4.35 -1.74 0.35", "C -3.10 -2.40 0.20", "C -3.21 0.39 0.68", "N -2.07 -0.27 0.77", "C -3.08 1.81 0.54", "C -0.53 -3.95 -0.58", "C 0.70 -4.70 -0.60", "C -2.05 -1.49 0.35", "C -0.26 -2.62 -0.74"]}, "run_times": ["r²SCAN+rVV10 relaxations of the perfect sheet's unit in VASP, at eight lattice constants (2 atoms): 292 s on 8 vCPUs (AMD EPYC).", "r²SCAN+rVV10 relaxation in VASP, with any trials of other spin states, 11 runs (70 to 71 atoms): 1,140 to 22,467 s each on 16 vCPUs (AMD EPYC, Intel Xeon).", "a search for resting places and paths, by the learned potential PET-MAD-S 1.6 (71 atoms): 1,033 s on 8 vCPUs (AMD EPYC).", "r²SCAN+rVV10 relaxation of one image across its path, in VASP, 25 runs (71 atoms): 1,099 to 5,362 s each on 16 vCPUs (AMD EPYC, Intel Xeon).", "r²SCAN+rVV10 search for a saddle in VASP, with the guest's vibrations and any trials of other spin states there, 3 runs (71 atoms): 3,364 to 8,273 s each on 16 vCPUs (AMD EPYC).", "r²SCAN+rVV10 search for a saddle in VASP, which didn't settle (71 atoms): 20,074 s on 16 vCPUs (Intel Xeon).", "single points in VASP, with any trials of other spin states, by r²SCAN+rVV10, rev-vdW-DF2, RPBE+D3(0), 3 runs (70 to 71 atoms): 3,869 to 9,286 s each on 16 vCPUs (AMD EPYC, Intel Xeon).", "single points in VASP, with any trials of other spin states, by r²SCAN+rVV10, HSE06+D3(BJ), 3 runs (70 to 71 atoms): 2,353 to 5,472 s each on 32 vCPUs (AMD EPYC).", "single points in VASP, with any trials of other spin states, by r²SCAN+rVV10 (70 atoms): 1,569 s on 16 vCPUs (AMD EPYC).", "the guest's vibrations by finite differences, in r²SCAN+rVV10, in VASP (71 atoms): 859 s on 16 vCPUs (AMD EPYC).", "single points in VASP, with any trials of other spin states, by r²SCAN+rVV10, rev-vdW-DF2, RPBE+D3(0), 2 runs (1 to 2 atoms): 398 to 596 s each on 8 vCPUs (AMD EPYC).", "single points in VASP, with any trials of other spin states, by r²SCAN+rVV10, HSE06+D3(BJ), 2 runs (1 to 2 atoms): 380 to 462 s each on 8 vCPUs (AMD EPYC).", "single points in VASP, with any trials of other spin states, by r²SCAN+rVV10 (1 atoms): 135 s on 8 vCPUs (AMD EPYC).", "r²SCAN+rVV10 relaxation in VASP, with any trials of other spin states (2 atoms): 500 s on 8 vCPUs (AMD EPYC)."]}